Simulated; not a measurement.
{"formula": "BaMg", "space_group": "Pm-3m", "property": "relaxed structure and formation energy", "method": {"name": "r²SCAN", "program": "dft", "known_error": "On alloys and other crystals with few anions or none in our tests, it missed measured formation enthalpies by 0.05 eV per atom and volumes by 1.5% on average. Its competing phases and elements may have used any of our builds. Put on one zero, their energies agreed within 0.13 meV per atom in nine of ten, but about one magnetic run in fifty ended in another state."}, "notes": ["A learned potential took the relaxation's first steps, and DFT finished it. No distortion of lower symmetry was looked for, except any that an order of spins or orbitals brings, so the crystal may be unstable against one.", "The hull is built from a list of measured and predicted phases of these elements, in the same method. Most of those were relaxed by a learned potential and then loosely by DFT, which in a few left the potential's cell as it was.", "The states at the Fermi level are averaged over about 0.1 eV.", "The formation energy is relative to bcc Ba and hcp Mg."], "structure": {"cell": {"a": 4.381}, "sites": [["Ba", "1a", 0, 0, 0], ["Mg", "1b", 0.5, 0.5, 0.5]], "relaxed_in": "r²SCAN", "before_relaxation": {"source": "a calculated one from the Materials Project", "space_group": "Pmma", "cell": {"a": 6.196, "b": 4.394, "c": 6.2}, "sites": [["Ba", "2e", 0.25, 0, 0.2444], ["Mg", "2f", 0.25, 0.5, 0.7411]]}}, "values": {"formation_energy_eV_per_atom": -0.053, "energy_above_hull_meV_per_atom": 20, "cohesive_energy_eV_per_atom": 1.93, "band_gap_eV": 0.0, "states_at_fermi_level_per_eV_per_atom": 0.78, "unenhanced_sommerfeld_coefficient_mJ_per_K2_per_mol_of_atoms": 1.83, "density_g_per_cm3": 3.19, "volume_Å3_per_atom": 42.05, "magnetic_order": "none", "dimensions_of_bonding": 3, "is_polar": false, "nearest_neighbours_Å": {"Ba–Mg": 3.79}, "neighbours": {"Ba": "8 Mg at 3.79 Å and 6 Ba at 4.38 Å", "Mg": "8 Ba at 3.79 Å [cube]"}, "lowest_mixture_of_other_formulas": [{"formula": "BaMg2", "space_group": "P6_3/mmc", "share_of_atoms": 0.75, "formation_energy_eV_per_atom": -0.097, "structure_is_from": "the Materials Project"}, {"formula": "Ba", "share_of_atoms": 0.25}], "energy_above_that_mixture_meV_per_atom": 20}, "notes_on_the_results": {"notes": ["The crystal's relaxation began in space group Pmma with 4 atoms in the primitive cell, and ended within 0.03 Å of the higher symmetry of space group Pm-3m.", "Another structure of this formula, one built by analogy with a form of CaMg, in space group P4/mmm, is level with the crystal, and has nearly the same volume.", "The relaxed crystal is itself among the listed phases, one built by analogy with a form of BaZn.", "No lower state came from starting with parallel or opposed spins."]}, "run_times": {"relaxation_and_ground_state": ["r²SCAN single point, 18 runs: from 5 s (2 atoms, 108 k-points, spin-polarised) to 15 s (8 atoms, 90 k-points, spin-polarised, light settings) on 4 vCPUs (AMD EPYC), summing to 2.6 min.", "r²SCAN single point (8 atoms, 105 k-points, spin-polarised, light settings): 9 s on 16 vCPUs (Intel Xeon).", "r²SCAN relaxation, 3 runs: from 10 s (2 atoms, 1,024 k-points, 4 steps) to 19 s (4 atoms, 240 k-points, 5 steps) on 4 vCPUs (AMD EPYC), summing to 42 s.", "r²SCAN relaxation (4 atoms, 1,296 k-points, 5 steps): 16 s on 16 vCPUs (AMD EPYC).", "r²SCAN single point with band energies (2 atoms, 9×9×9 k-mesh, bands at 118 k-points): 6 s on 4 vCPUs (AMD EPYC).", "Together these used 20 vCPU-minutes."]}}